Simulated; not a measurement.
{"formula": "MnS2", "space_group": "C2/m", "property": "band gap", "method": {"name": "HSE06, without phonons or spin–orbit coupling", "program": "dft", "known_error": "In our tests on 44 magnetic insulators of 3d metals, HSE06 missed the measured gap, mostly an edge of absorption, by 0.7 eV on average, and was usually too wide."}, "notes": ["Whether the gap is direct is judged in the zone of the magnetic cell, which is twice as large as the crystal's primitive cell and folds its bands.", "HSE06 can hold up moments and open a false gap in a compound that is really a metal, as many with one d electron or a mixed valence are.", "The remaining notes are on the crystal's structure and ground state.", "r²SCAN+rVV10 can choose the wrong magnetic order, or give one to a crystal that really has none."], "values": {"band_gap_eV": 0.79, "gap_type": "indirect", "least_direct_gap_eV": 1.1}, "measured": ["Measured on MnS2 (Pa-3): band gap 2.0 eV (approximate value quoted from Zhou et al.)."], "structure": {"cell": {"a": 11.712, "b": 3.341, "c": 5.745, "beta": 99.41}, "sites": [["Mn", "4i", 0.2505, 0, 0.246], ["S", "4i", 0.1334, 0, 0.8766], ["S", "4i", 0.3624, 0, 0.6218]], "relaxed_in": "r²SCAN+rVV10", "starting_structure": "a calculated one from the Materials Project"}, "ground_state": {"method": "r²SCAN+rVV10", "program": "dft", "energy_above_hull_meV_per_atom": 0, "band_gap_eV": 0.51, "magnetic_order": "antiferromagnetic"}, "notes_on_the_results": {"notes": ["The remaining notes are on the crystal's structure and ground state.", "The crystal's structure is within 0.1 Å of space group R-3m.", "The crystal's relaxation began in space group R-3m with 3 atoms in the primitive cell, and didn't keep that symmetry."]}, "run_times": {"this_property": ["HSE06 single point with band energies, 2 runs (12 atoms, 36 k-points, bands at 7 k-points, spin-polarised): 48 to 50 s each on 16 vCPUs (AMD EPYC).", "PBEsol+U single point, 6 runs (12 atoms, 24 k-points, spin-polarised): 7 to 13 s each on 4 vCPUs (AMD EPYC), summing to 57 s.", "PBEsol+U search for the lowest filling of the orbitals (12 atoms, 24 k-points, spin-polarised, light settings): 11 s on 4 vCPUs (AMD EPYC).", "Together these used 31 vCPU-minutes."]}}